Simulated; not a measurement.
{"formula": "Ca5As2", "space_group": "P-1", "property": "band gap", "method": {"name": "HSE06, without phonons or spin–orbit coupling", "program": "dft", "known_error": "In our tests HSE06 closed several narrow gaps, of up to 0.3 eV, and an optical one of 0.75 eV. A zero can also be false where the real crystal has a lower symmetry."}, "caution": "The crystal's structure or ground state is in some doubt; see the notes after the results.", "values": {"band_gap_eV": 0.0}, "structure": {"cell": {"a": 6.766, "b": 7.729, "c": 8.631, "alpha": 96.2, "beta": 109.46, "gamma": 90.17}, "sites": [["Ca", "2i", 0.0032, 0.4213, 0.1939], ["Ca", "2i", 0.1896, 0.9093, 0.177], ["Ca", "2i", 0.2007, 0.1769, 0.5669], ["Ca", "2i", 0.3656, 0.6915, 0.5669], ["Ca", "2i", 0.412, 0.2553, 0.0048], ["As", "2i", 0.2014, 0.9165, 0.8024], ["As", "2i", 0.4313, 0.5866, 0.2304]], "relaxed_in": "r²SCAN+rVV10", "starting_structure": "a guess, made by putting other elements into a known structure and scaling its cell"}, "ground_state": {"method": "r²SCAN+rVV10", "program": "dft", "energy_above_hull_meV_per_atom": 73, "band_gap_eV": 0.0, "magnetic_order": "antiferromagnetic"}, "notes_on_the_results": {"notes": ["The valence and conduction bands overlap, by at least 0.21 eV.", "The remaining notes are on the crystal's structure and ground state.", "The crystal's relaxation began in space group C2/c with 14 atoms in the primitive cell, and didn't keep that symmetry.", "Only some starts reach its moments, and DFT often gives such a metal moments that the real one lacks, so this one's may not be real.", "The ground state's bands, in r²SCAN+rVV10, touch or overlap only slightly, and that functional can close a real gap."]}, "run_times": {"this_property": ["HSE06 single point with band energies (14 atoms, 36 k-points, bands at 9 k-points, spin-polarised): 80 s on 32 vCPUs (AMD EPYC)."]}}